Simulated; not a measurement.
{"material": "amorphous SiO₂/largely crystalline HfO₂ with an oxide layer of 50% B and 50% Y", "family": "dipole layers between amorphous silica and largely crystalline hafnia", "design": {"dopant": "B", "codopant": "Y", "share": 50}, "added_cations_1e14_per_cm2": {"B": 3.63, "Y": 3.63}, "method": "Learned potentials made this structure. NEP89 quenched the two films, and PET-MAD relaxed them, and then, with every mass set to 25 u, melted the middle of the stack at 5000 K, held it at 3200 K for 4.5 ps, cooled it to 1400 K in 9 ps and then to 100 K, and relaxed it. r²SCAN at 500 eV (PAW, Γ point, dipole correction) then relaxed it for up to 12 steps, towards 0.12 eV/Å. Atoms tagged 0 stayed where the potentials put them, and those tagged 2 moved as one body. The undoped stacks' and crystalline oxides' values were calculated beforehand in the DFT code, with the same PAW files. A threshold shift is the vacuum step of a blank, which is the same stack with a layer of HfO₂, less this stack's.", "check_against_measurements": "This method missed its check: for six elements, differences between mean shifts were 0.32 V off, where 0.25 was allowed and predicting no change gives 0.44. That supports a large change's direction, and not its size. The other quantities are unchecked. No measured shift was compared for B. Measured with Y alone, in other stacks: −0.14 V for 0.1 nm of its oxide, and −0.22 V for 0.7 nm (Zheng et al., IEEE Transactions on Electron Devices, 2022).", "limits": "There is no silicon channel, gate metal or fixed charge, and the layer was put at the interface by hand. The potentials have no explicit long-range electrostatics. PET-MAD's energies favour large dipoles more than r²SCAN's do, so it probably exaggerates differences between layers. The slab's free faces can set its gap. The melt's height is fixed by an assumed volume for each oxide, which the added thickness mostly repeats.", "note": "This is one small glass. Its step scatters from glass to glass by 0.6 to 1.2 V, depending on the layer, so only the mean of many is a prediction. A state's shares are as the DFT code divides it among the atoms, and another division would give other shares.", "zero_of_the_shifts": "The blank only adds HfO₂ to HfO₂, which should shift nothing, yet its vacuum step lies 0.26 ± 0.05 V from that of the stack with no layer, for an unknown cause. So the zero of these shifts is unsure by about that much, and those from the blank were mostly more negative than the measured ones. This layer's mean shift is negative from the blank and positive from the stack with no layer, so the calculation doesn't show which way it moves a threshold.", "threshold_shift_of_all_cells_V": {"mean": -0.194, "standard_error": 0.08, "cells": 128, "mean_from_the_stack_with_no_layer": 0.071}, "r2SCAN": {"vacuum_step_hafnia_less_silica_eV": -1.687, "slab_gap_eV": 3.985, "highest_filled_state_shares": {"Si": 0.02, "O": 0.94, "Hf": 0.0, "Y": 0.04, "B": 0.0}, "lowest_empty_state_shares": {"Si": 0.0, "O": 0.4, "Hf": 0.6, "Y": 0.0, "B": 0.0}, "threshold_shift_V": -0.23, "largest_force_left_eV_per_angstrom": 0.106, "dopants": {"B": {"effective_coordination_number": 3.23, "oxygen_bond_angstrom": 1.395, "share_of_its_oxygens_on_Si": 0.42, "share_of_its_oxygens_on_Hf": 0.42}, "Y": {"effective_coordination_number": 4.55, "oxygen_bond_angstrom": 2.238, "share_of_its_oxygens_on_Si": 0.67, "share_of_its_oxygens_on_Hf": 0.44}}, "Si_O_Si_bridges": 39, "oxygens_on_one_Si": 18, "O_O_bonds": 0}, "structure_from_the_learned_potentials": {"cell_angstrom": [10.5, 10.5, 29.0], "elements": "Si Si O O Si O Si O O O O O Si O O O Si O O O O Si O O Si O O O O O Si O O O O O O Si O O Si O O O Si O O O O O O Si O Si O O O Si O Si Si O Si Si Si Si Si O Si O Si O O O O Hf O Hf O O Hf O O Hf Hf Hf O Hf Hf O Hf O O O O O O O O Hf Hf O O O Hf Hf O Hf O O O O O Hf O O Hf Hf O O O Hf O O O O O Hf O O O Hf Hf O O O O Hf Hf Hf O O O O Y O Y B B B O O Y O O O O B O O O O Y O", "tags": "11101100101010010100111100111001100011101110011100100000011110100000011022212222111112112111122221212221221222112112221111211121112221221121212111111111111111111111", "positions_angstrom": [[8.116, 6.981, 13.419], [0.441, 7.214, 13.97], [7.294, 6.31, 14.656], [8.092, 8.083, 7.787], [0.174, 2.658, 9.116], [3.44, 3.124, 14.745], [3.524, 4.917, 7.812], [3.116, 3.634, 6.868], [3.083, 0.818, 10.69], [4.098, 6.416, 5.321], [7.358, 6.138, 12.159], [0.769, 2.7, 5.892], [1.21, 3.799, 11.721], [2.774, 8.664, 6.291], [2.64, 6.227, 7.454], [7.506, 1.814, 9.851], [5.498, 5.743, 5.953], [9.504, 7.229, 10.165], [1.29, 6.825, 5.365], [4.812, 10.078, 5.885], [5.593, 7.806, 11.451], [3.85, 4.269, 10.813], [1.627, 7.722, 12.932], [5.984, 10.072, 12.869], [6.309, 0.128, 6.079], [5.06, 5.32, 7.46], [4.092, 2.854, 11.462], [5.5, 8.056, 15.078], [3.316, 4.45, 9.326], [6.863, 2.955, 7.522], [2.055, 2.389, 6.848], [5.03, 1.77, 9.082], [5.156, 9.96, 10.4], [10.346, 6.828, 7.706], [1.585, 2.335, 8.406], [8.13, 5.674, 8.8], [10.021, 1.474, 9.992], [5.734, 6.311, 11.91], [6.246, 10.286, 16.557], [6.619, 6.899, 5.897], [8.461, 3.945, 16.86], [2.548, 4.846, 11.739], [3.604, 8.979, 12.575], [3.594, 10.123, 8.32], [2.75, 7.057, 6.06], [9.655, 6.505, 13.208], [5.181, 5.194, 10.926], [8.404, 0.162, 11.743], [6.418, 1.572, 5.32], [9.166, 7.465, 5.465], [8.1, 3.279, 15.407], [3.431, 10.082, 6.714], [10.021, 4.987, 5.954], [7.791, 7.989, 6.18], [2.642, 0.963, 6.35], [6.151, 4.342, 5.346], [6.517, 0.387, 7.664], [5.011, 9.273, 11.835], [8.803, 2.779, 11.976], [4.174, 0.471, 9.588], [8.675, 1.548, 10.933], [9.66, 3.036, 7.875], [5.669, 6.51, 14.833], [9.029, 7.041, 8.626], [10.364, 6.546, 6.095], [6.956, 3.012, 5.889], [6.589, 1.735, 8.55], [8.534, 3.008, 5.493], [9.867, 3.431, 6.3], [9.945, 4.556, 16.863], [7.601, 10.129, 13.059], [7.341, 9.453, 5.626], [5.968, 7.418, 23.674], [8.36, 9.167, 21.667], [3.16, 0.417, 23.622], [4.467, 9.589, 15.766], [5.639, 2.168, 21.863], [9.777, 0.414, 22.152], [5.968, 0.418, 23.674], [3.111, 9.169, 21.665], [0.61, 4.166, 18.462], [6.828, 3.714, 19.996], [2.207, 3.906, 19.892], [2.496, 1.875, 19.668], [7.822, 1.064, 16.295], [7.112, 9.167, 23.252], [2.456, 7.612, 18.182], [8.148, 2.287, 19.691], [4.526, 7.418, 22.148], [6.914, 0.505, 19.446], [2.941, 5.853, 19.3], [0.538, 4.14, 13.138], [0.734, 6.066, 19.323], [5.639, 5.667, 21.862], [3.11, 2.169, 21.665], [0.718, 0.414, 23.678], [3.11, 5.671, 21.665], [3.85, 2.178, 18.286], [8.408, 3.918, 23.626], [6.707, 5.595, 19.34], [1.864, 5.665, 23.252], [5.968, 3.919, 23.676], [0.389, 9.166, 21.864], [4.963, 6.086, 13.335], [7.113, 5.667, 23.253], [1.863, 2.165, 23.252], [2.833, 8.585, 14.818], [7.113, 2.166, 23.253], [0.718, 3.916, 23.68], [3.159, 3.917, 23.62], [1.621, 0.011, 19.408], [4.096, 7.442, 20.096], [8.36, 2.169, 21.668], [1.208, 7.921, 16.505], [4.114, 9.673, 17.736], [3.16, 7.418, 23.624], [9.776, 7.415, 22.153], [4.527, 3.918, 22.148], [8.72, 10.138, 17.615], [9.698, 3.687, 19.943], [7.097, 7.605, 19.324], [0.112, 0.484, 17.733], [0.388, 5.665, 21.866], [9.952, 1.27, 15.907], [1.287, 6.241, 15.006], [9.49, 0.497, 19.951], [0.388, 2.166, 21.867], [5.339, 0.774, 18.236], [8.631, 2.511, 17.739], [4.191, 0.384, 20.033], [0.72, 7.415, 23.677], [1.865, 9.164, 23.251], [9.776, 3.915, 22.153], [4.718, 5.546, 15.675], [8.409, 7.418, 23.627], [8.409, 0.416, 23.625], [9.739, 7.806, 19.974], [8.202, 9.27, 19.469], [4.528, 0.419, 22.149], [3.113, 9.132, 19.448], [5.638, 9.168, 21.862], [1.692, 2.304, 11.722], [8.36, 5.67, 21.667], [4.835, 5.202, 18.818], [2.875, 5.066, 14.123], [1.358, 9.815, 16.848], [8.895, 5.261, 10.675], [3.069, 1.793, 11.742], [10.395, 7.113, 18.999], [2.685, 8.472, 13.452], [7.95, 0.673, 14.252], [4.034, 0.912, 15.258], [9.641, 2.533, 14.08], [3.347, 1.298, 13.078], [7.998, 8.564, 13.304], [2.45, 4.833, 17.539], [10.402, 8.332, 14.954], [3.591, 1.798, 14.306], [7.399, 4.961, 17.562], [1.026, 2.214, 18.222], [0.338, 3.959, 10.261], [6.18, 2.235, 17.102], [4.505, 3.813, 17.009], [10.204, 7.484, 17.71]]}, "structure_after_r2SCAN": {"cell_angstrom": [10.5, 10.5, 29.0], "elements": "Si Si O O Si O Si O O O O O Si O O O Si O O O O Si O O Si O O O O O Si O O O O O O Si O O Si O O O Si O O O O O O Si O Si O O O Si O Si Si O Si Si Si Si Si O Si O Si O O O O Hf O Hf O O Hf O O Hf Hf Hf O Hf Hf O Hf O O O O O O O O Hf Hf O O O Hf Hf O Hf O O O O O Hf O O Hf Hf O O O Hf O O O O O Hf O O O Hf Hf O O O O Hf Hf Hf O O O O Y O Y B B B O O Y O O O O B O O O O Y O", "tags": "11101100101010010100111100111001100011101110011100100000011110100000011022212222111112112111122221212221221222112112221111211121112221221121212111111111111111111111", "positions_angstrom": [[8.123, 6.999, 13.336], [0.443, 7.27, 13.811], [7.306, 6.323, 14.571], [8.092, 8.083, 7.787], [0.177, 2.652, 9.101], [3.372, 3.167, 14.627], [3.524, 4.917, 7.812], [3.116, 3.634, 6.868], [3.055, 0.856, 10.642], [4.098, 6.416, 5.321], [7.367, 6.171, 12.074], [0.769, 2.7, 5.892], [1.243, 3.82, 11.69], [2.774, 8.664, 6.291], [2.64, 6.227, 7.454], [7.511, 1.828, 9.834], [5.498, 5.743, 5.953], [9.512, 7.217, 10.16], [1.29, 6.825, 5.365], [4.812, 10.078, 5.885], [5.623, 7.834, 11.272], [3.879, 4.272, 10.786], [1.636, 7.739, 12.77], [5.976, 10.036, 12.828], [6.309, 0.128, 6.079], [5.06, 5.32, 7.46], [4.114, 2.857, 11.43], [5.51, 8.078, 15.015], [3.3, 4.455, 9.32], [6.863, 2.955, 7.522], [2.055, 2.389, 6.848], [5.017, 1.814, 9.037], [5.213, 10.072, 10.352], [10.346, 6.828, 7.706], [1.585, 2.335, 8.406], [8.13, 5.674, 8.8], [10.039, 1.45, 9.963], [5.754, 6.355, 11.789], [6.24, 10.351, 16.394], [6.619, 6.899, 5.897], [8.442, 4.016, 16.673], [2.584, 4.858, 11.712], [3.605, 8.973, 12.382], [3.594, 10.123, 8.32], [2.75, 7.057, 6.06], [9.654, 6.527, 13.101], [5.22, 5.184, 10.86], [8.388, 0.138, 11.656], [6.418, 1.572, 5.32], [9.166, 7.465, 5.465], [8.071, 3.322, 15.239], [3.431, 10.082, 6.714], [10.021, 4.987, 5.954], [7.791, 7.989, 6.18], [2.642, 0.963, 6.35], [6.151, 4.342, 5.346], [6.517, 0.387, 7.664], [5.039, 9.285, 11.723], [8.83, 2.771, 11.914], [4.165, 0.519, 9.553], [8.689, 1.534, 10.886], [9.66, 3.036, 7.875], [5.684, 6.547, 14.724], [9.029, 7.041, 8.626], [10.364, 6.546, 6.095], [6.956, 3.012, 5.889], [6.589, 1.735, 8.55], [8.534, 3.008, 5.493], [9.867, 3.431, 6.3], [9.93, 4.628, 16.654], [7.597, 10.132, 12.984], [7.341, 9.453, 5.626], [5.961, 7.491, 23.48], [8.354, 9.24, 21.473], [3.154, 0.49, 23.428], [4.48, 9.645, 15.625], [5.632, 2.241, 21.669], [9.77, 0.487, 21.958], [5.961, 0.491, 23.481], [3.104, 9.242, 21.471], [0.587, 4.235, 18.261], [6.832, 3.805, 19.836], [2.191, 3.983, 19.692], [2.474, 1.948, 19.488], [7.82, 1.122, 16.151], [7.105, 9.24, 23.058], [2.437, 7.68, 17.994], [8.126, 2.359, 19.504], [4.519, 7.491, 21.954], [6.895, 0.56, 19.293], [2.936, 5.914, 19.094], [0.516, 4.223, 13.057], [0.72, 6.139, 19.116], [5.632, 5.74, 21.668], [3.103, 2.242, 21.471], [0.712, 0.488, 23.484], [3.103, 5.744, 21.472], [3.839, 2.224, 18.128], [8.402, 3.992, 23.432], [6.672, 5.664, 19.163], [1.857, 5.738, 23.059], [5.961, 3.992, 23.482], [0.382, 9.239, 21.671], [4.979, 6.188, 13.218], [7.106, 5.74, 23.059], [1.856, 2.238, 23.059], [2.85, 8.656, 14.638], [7.106, 2.24, 23.059], [0.711, 3.989, 23.487], [3.152, 3.991, 23.427], [1.606, 0.084, 19.237], [4.087, 7.505, 19.9], [8.353, 2.242, 21.474], [1.203, 8.028, 16.327], [4.114, 9.702, 17.576], [3.153, 7.491, 23.43], [9.769, 7.488, 21.959], [4.52, 3.992, 21.954], [8.713, 10.207, 17.453], [9.688, 3.756, 19.753], [7.098, 7.668, 19.158], [0.108, 0.559, 17.598], [0.381, 5.739, 21.672], [9.956, 1.34, 15.776], [1.28, 6.331, 14.881], [9.488, 0.578, 19.761], [0.381, 2.239, 21.674], [5.324, 0.821, 18.074], [8.636, 2.599, 17.568], [4.17, 0.438, 19.852], [0.713, 7.488, 23.484], [1.858, 9.237, 23.058], [9.769, 3.988, 21.96], [4.723, 5.563, 15.528], [8.402, 7.491, 23.433], [8.402, 0.489, 23.431], [9.741, 7.882, 19.79], [8.18, 9.334, 19.292], [4.521, 0.492, 21.956], [3.088, 9.192, 19.27], [5.631, 9.242, 21.668], [1.72, 2.327, 11.798], [8.353, 5.743, 21.474], [4.815, 5.241, 18.629], [2.886, 5.144, 14.062], [1.361, 9.913, 16.678], [8.919, 5.238, 10.657], [3.096, 1.797, 11.725], [10.39, 7.198, 18.804], [2.694, 8.499, 13.276], [7.957, 0.696, 14.141], [4.02, 1.012, 15.259], [9.683, 2.586, 13.982], [3.432, 1.269, 13.032], [8.007, 8.577, 13.236], [2.439, 4.885, 17.325], [10.423, 8.437, 14.75], [3.588, 1.836, 14.25], [7.386, 5.027, 17.387], [1.024, 2.29, 18.038], [0.374, 3.942, 10.234], [6.195, 2.291, 16.997], [4.494, 3.823, 16.839], [10.194, 7.599, 17.523]]}, "run_times": ["melt and quench of 2 cells with the learned potential PET-MAD, 64 runs (164 atoms): 2,114 to 5,485 s each on 4 vCPUs (AMD EPYC, Intel Xeon).", "r²SCAN relaxation, 128 runs (164 atoms): 118 to 1,173 s each on 16 vCPUs (AMD EPYC, Intel Xeon).", "HSE06 single point, 4 runs (164 atoms): 602 to 1,145 s each on 16 vCPUs (Intel Xeon)."]}